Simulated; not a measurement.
{"formula": "RbCaPSe4", "space_group": "P2_1/m", "property": "spin–orbit splittings at the band edges", "method": {"name": "r²SCAN with spin–orbit coupling", "program": "dft", "known_error": "In our tests on 11 semiconductors with no atom heavier than tellurium, r²SCAN's split-off energies were typically 5% under the measured ones (in Carrier and Wei, arXiv:cond-mat/0403409), while its gaps are usually too narrow, and its spin splittings have had only one test against measurement (Sakano et al., arXiv:1205.3005)."}, "notes": ["The bands, and so the gap, were made self-consistent with spin–orbit coupling, with no atom moved.", "The crystal has an inversion, which with time reversal keeps every level twofold, so no band's spins are split.", "Coordinates of k are in the reciprocal axes of the conventional cell.", "The remaining notes are on the crystal's structure and ground state.", "The gap in r²SCAN+rVV10 is typically 20 to 30% too narrow, by our tests."], "structure": {"cell": {"a": 6.708, "b": 6.961, "c": 9.134, "beta": 108.33}, "sites": [["Rb", "2e", 0.2365, 0.25, 0.434], ["Ca", "2e", 0.264, 0.25, 0.9496], ["P", "2e", 0.7026, 0.25, 0.8208], ["Se", "2e", 0.8975, 0.25, 0.0645], ["Se", "2e", 0.8942, 0.25, 0.6649], ["Se", "4f", 0.4912, -0.0014, 0.7792]], "relaxed_in": "r²SCAN+rVV10", "starting_structure": "a calculated one from the Alexandria database"}, "values": {"r²SCAN_gap_without_the_coupling_eV": 1.95, "r²SCAN_gap_with_the_coupling_eV": 1.94, "valence_top_at": "near k = (0.08, 0, 0)", "conduction_bottom_at": "zone-boundary point k = (0.5, 0, 0)", "valence_spin_splitting_meV": 0, "valence_spin_splitting_coefficient_α_eV_Å": 0, "conduction_spin_splitting_meV": 0, "conduction_spin_splitting_coefficient_α_eV_Å": 0}, "ground_state": {"method": "r²SCAN+rVV10", "program": "dft", "energy_above_hull_meV_per_atom": 0, "magnetic_order": "none"}, "notes_on_the_results": {"notes": ["Without the coupling, the valence edge at Γ has three levels within 250 meV. With it, the second pair of levels there lies 232 meV lower than the first, and the third 244 meV lower. The closest fit to one threefold level has a split-off energy of 5.8 meV. That doesn't count as a value, since the fit misses one of the levels by 4.7 meV.", "Without the coupling, the conduction edge isn't a threefold level that lies clear of the other bands, so it gets no split-off energy."]}, "run_times": {"this_property": ["r²SCAN single point, 2 runs (14 atoms): 16 s (24 k-points) and 42 s (96 k-points) on 4 vCPUs (Intel Xeon).", "r²SCAN single point with band energies (14 atoms, 24 k-points, bands at 85 k-points): 26 s on 16 vCPUs (Intel Xeon).", "r²SCAN single point with band energies, 2 runs (14 atoms, 24 k-points): 32 s (bands at 20 k-points) and 37 s (bands at 31 k-points) on 4 vCPUs (Intel Xeon).", "r²SCAN+SOC single point with band energies (14 atoms, 24 k-points, with a search for the band edges over many further k-points): 28 s on 16 vCPUs (Intel Xeon).", "Together these used 23 vCPU-minutes."]}}